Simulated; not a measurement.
{"formula": "RhSb3", "space_group": "Im-3", "property": "relaxed structure and ground state", "method": {"name": "rev-vdW-DF2", "program": "VASP 6.6.1", "in_general": "The crystal is relaxed with density functional theory in VASP, a plane-wave PAW code, using rev-vdW-DF2, a nonlocal van der Waals functional, with spin. DFT starts from a learned potential's guess (PET-MAD or PET-OMat) where that lies near the starting structure, and from the starting structure too where the guess goes far. A few collinear magnetic orders are tried wherever a moment survives, and the relaxation keeps the starting symmetry unless such an order lowers it. All this is at 0 K, for perfectly ordered crystals, without zero-point energy, spin–orbit coupling or a Hubbard U. VASP gives the energies, forces and stresses, and our own optimiser moves the atoms and the cell, with the stress corrected for the finite cutoff."}, "structure": {"cell": {"a": 9.337}, "sites": [["Rh", "8c", 0.25, 0.25, 0.25], ["Sb", "24g", 0, 0.1547, 0.3394]], "relaxed_in": "rev-vdW-DF2", "starting_structure": "a measured one from the Crystallography Open Database", "before_relaxation": {"space_group": "Im-3", "cell": {"a": 9.232}, "sites": [["Rh", "8c", 0.25, 0.25, 0.25], ["Sb", "24g", 0, 0.1517, 0.342]]}}, "values": {"volume_Å3_per_atom": 25.44, "density_g_per_cm3": 7.64, "formation_energy_eV_per_atom": -0.352, "band_gap_eV": 0.0, "magnetic_order": "none"}, "measured": ["Measured at an unlisted temperature: a = 9.232 Å (Acta Chemica Scandinavica A 28, 99, 1974; COD 9015265). The relaxed volume is 3.5% larger. In the measured cell, the relaxed fractional coordinates put every atom within 0.04 Å of its measured place."], "notes_on_the_results": {"notes": ["Relaxed RhSb₃: space group Im-3, 16 atoms in the primitive cell, 25.44 Å³ per atom, 7.64 g/cm³", "Neighbours: Rh has 6 Sb at 2.63 Å [octahedron, angles 85 to 95°]. Sb has 2 Rh at 2.63 Å and 2 Sb at 2.89 and 3.00 Å.", "Formation energy: −0.352 eV per atom, from fcc Rh (space group Fm-3m) and rhombohedral Sb (space group R-3m).", "Magnetism: no moments survive from a start with parallel spins.", "Band gap (rev-vdW-DF2): none, or under 0.05 eV, as the valence and conduction bands touch or nearly do. The density of states at the Fermi level, averaged over about 0.1 eV, is under 0.02 per eV per atom."]}, "run_times": {"this_calculation": ["VASP, rev-vdW-DF2 single point, 2 runs (16 atoms): 2.2 min (3×3×3 k-mesh, spin-polarised, light settings) and 2.7 min (5×5×5 k-mesh) on 32 vCPUs.", "The learned potential PET-OMat, finite-difference Hessian to precondition DFT's relaxation (16 atoms): 13 s on 4 vCPUs (AMD EPYC).", "VASP, rev-vdW-DF2 relaxation (16 atoms, 4×4×4 k-mesh, 3 steps): 4.8 min on 32 vCPUs (AMD EPYC).", "VASP, rev-vdW-DF2 single point with band energies (16 atoms, 5×5×5 k-mesh, bands at 85 k-points): 13 min on 32 vCPUs (AMD EPYC).", "Together these used 12 vCPU-hours."]}}